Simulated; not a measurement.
{"material": "amorphous Al₀.₇P₀.₃O₁.₈ on InAs", "family": "amorphous insulators on silicon, germanium and other cubic channels", "design": {"channel": "InAs", "host": "Al", "guest": "P", "share": 0.3, "nitrogen": 0}, "what": "one periodic stack of amorphous Al₀.₇P₀.₃O₁.₈ and InAs(001), with two interfaces", "formula": "Al45In48As40O127P19", "method": "A stack is periodic, with two abrupt interfaces on InAs(001), and has no native oxide, interlayer, hydrogen or fixed charge. Both of the channel's faces end in In. The insulator has just enough extra anions to take the electrons of the faces' cut bonds. The insulator was melted and quenched between the faces by the learned potential PET-MAD, with every mass set to 25 u, under restraints that keep the channel whole, its back bonds free of anions, the anions apart and the film unpolarised. Then r²SCAN relaxed it for up to about eight steps at one k-point, with the channel's inner planes held, and lined up the two sides by the potentials at their atoms. The insulator's edges are medians over 6 cells of the glass alone, which PET-MAD quenched and r²SCAN relaxed. They are from PBE0 with 1/ε∞ of exact exchange, in one snapshot of PET-MAD's zero-point and 300 K vibrations. The channel's edges are HSE06's at r²SCAN's lattice, with the valence edge raised as spin–orbit coupling raises r²SCAN's. The code is our DFT code, but for the channel's lattice and spin–orbit shift and the glass's ε∞, which are VASP's.", "check_against_measurements": {"summary": "This method failed its check, against internal photoemission from one group on 12 channels and photoemission from seven groups on silicon. Between channels, a change in the insulator's conduction edge over the channel's valence edge was 0.68 eV off (root mean square), where 0.5 was allowed and predicting no change gives 0.70. A change of insulator was 0.69 eV off for electrons, against 0.64, and 0.87 for holes, against 0.92. Without silica, both were about twice as far off as predicting no change. Against internal photoemission, the conduction edges of insulators other than silica lay 0.5 eV too low on silicon, on average, and 0.5 eV too high on germanium. Barriers for holes were 0.7 eV too high on average, and Al₂O₃'s and HfO₂'s on silicon 0.9 to 2.3 eV too high. Nine of the alloy channels weren't compared, SiGe among them. The channel's gap, which the barrier for electrons subtracts, is unchecked, as are the density, the permittivity and the bonds.", "properties": {}}, "caveats": ["The potential feels no long-range field, and it sets where the ions near the interface end up, and so the interface's dipole. Melting eight pairs again in r²SCAN moved their mean barriers by up to 0.7 eV, and the standard errors leave that out.", "A stack has a gap if r²SCAN gives it over 0.3 eV at its one k-point. The others are averaged in, and the mean is unsound if they are the majority.", "By our own rule, a cell is partly crystallised if its cations' strongest Bragg peak is over half a perfect crystal's. Glassy ones have 0.15 to 0.4 of it, and some lie between.", "The hybrid's gaps of these glasses can miss those of real films by about 2 eV either way. Silica's is 9.9 eV against a measured 8.9 (Afanas'ev and Stesmans, 2000)."], "against_photoemission": "This very pair wasn't compared. In the check's Al₂O₃ on InAs, the insulator's conduction edge over the channel's valence edge is 0.26 eV above one group's measured value, and the barrier for holes is 0.80 eV above what follows from that group's gap of the insulator. This design may miss by another amount.", "this_stack": {"electron_barrier_ev": 4.854, "hole_barrier_ev": 3.505, "r2scan_gap_at_one_k_point_ev": 1.282}, "mean_of_all_stacks": {"electron_barrier_ev": 4.582, "hole_barrier_ev": 3.776, "percent_with_a_gap": 80.0}, "partly_crystallised": false, "strongest_bragg_peak_of_the_cations": 0.164, "mean_atom_of_the_channel_faces": {"bonds_to_insulator_anions": 2.375, "bonds_to_insulator_cations": 0.312, "bonds_along_the_face": 0.0, "share_with_under_four_bonds": 0.0}, "largest_force_left_ev_angstrom": 0.058, "quench_ps": 13.8, "structure_from_learned_potential": {"lattice_angstrom": [[12.219, 0.0, 0.0], [0.0, 12.219, 0.0], [0.0, 0.0, 34.506]], "sites_fractional": [["In", 0.0135, 0.0383, 0.4346], ["In", 0.2259, 0.2427, 0.4333], ["In", 0.9821, 0.4552, 0.4543], ["In", 0.258, 0.7622, 0.4319], ["In", 0.5079, 0.9902, 0.4375], ["In", 0.7715, 0.2828, 0.4312], ["In", 0.5106, 0.5002, 0.4451], ["In", 0.7397, 0.7197, 0.4421], ["As", 0.1208, 0.3918, 0.3978], ["As", 0.3779, 0.1237, 0.3977], ["As", 0.1174, 0.8832, 0.3958], ["As", 0.3864, 0.6262, 0.398], ["As", 0.6144, 0.38, 0.3946], ["As", 0.8813, 0.1428, 0.3894], ["As", 0.6354, 0.8662, 0.3968], ["As", 0.8854, 0.6162, 0.4006], ["In", 0.0121, 0.2643, 0.3498], ["In", 0.2514, 0.0003, 0.3527], ["In", 0.9929, 0.7467, 0.3543], ["In", 0.2559, 0.5075, 0.3536], ["In", 0.4988, 0.2488, 0.3526], ["In", 0.7539, 0.0028, 0.3527], ["In", 0.5022, 0.7511, 0.352], ["In", 0.7531, 0.5061, 0.3549], ["As", 0.125, 0.125, 0.3098], ["As", 0.375, 0.375, 0.3098], ["As", 0.125, 0.625, 0.3098], ["As", 0.375, 0.875, 0.3098], ["As", 0.625, 0.125, 0.3098], ["As", 0.875, 0.375, 0.3098], ["As", 0.625, 0.625, 0.3098], ["As", 0.875, 0.875, 0.3098], ["In", 0.0, 0.0, 0.2656], ["In", 0.25, 0.25, 0.2656], ["In", 0.0, 0.5, 0.2656], ["In", 0.25, 0.75, 0.2656], ["In", 0.5, 0.0, 0.2656], ["In", 0.75, 0.25, 0.2656], ["In", 0.5, 0.5, 0.2656], ["In", 0.75, 0.75, 0.2656], ["As", 0.125, 0.375, 0.2213], ["As", 0.375, 0.125, 0.2213], ["As", 0.125, 0.875, 0.2213], ["As", 0.375, 0.625, 0.2213], ["As", 0.625, 0.375, 0.2213], ["As", 0.875, 0.125, 0.2213], ["As", 0.625, 0.875, 0.2213], ["As", 0.875, 0.625, 0.2213], ["In", 0.0, 0.25, 0.1771], ["In", 0.25, 0.0, 0.1771], ["In", 0.0, 0.75, 0.1771], ["In", 0.25, 0.5, 0.1771], ["In", 0.5, 0.25, 0.1771], ["In", 0.75, 0.0, 0.1771], ["In", 0.5, 0.75, 0.1771], ["In", 0.75, 0.5, 0.1771], ["As", 0.125, 0.125, 0.1328], ["As", 0.375, 0.375, 0.1328], ["As", 0.125, 0.625, 0.1328], ["As", 0.375, 0.875, 0.1328], ["As", 0.625, 0.125, 0.1328], ["As", 0.875, 0.375, 0.1328], ["As", 0.625, 0.625, 0.1328], ["As", 0.875, 0.875, 0.1328], ["In", 0.9922, 0.0068, 0.088], ["In", 0.2482, 0.2539, 0.09], ["In", 0.0002, 0.5048, 0.0886], ["In", 0.2511, 0.7455, 0.0892], ["In", 0.5036, 0.0026, 0.0901], ["In", 0.7509, 0.2457, 0.086], ["In", 0.5051, 0.4975, 0.0855], ["In", 0.7499, 0.751, 0.0897], ["As", 0.1346, 0.3854, 0.0444], ["As", 0.3929, 0.1486, 0.0477], ["As", 0.1208, 0.872, 0.0468], ["As", 0.3702, 0.6207, 0.0435], ["As", 0.6453, 0.3827, 0.0362], ["As", 0.8721, 0.1229, 0.0401], ["As", 0.6374, 0.8867, 0.0489], ["As", 0.8863, 0.6405, 0.0442], ["In", 0.9769, 0.2978, 0.0043], ["In", 0.2695, 0.9992, 0.0199], ["In", 0.0115, 0.7532, 0.9941], ["In", 0.2632, 0.4891, 0.9922], ["In", 0.5014, 0.2703, 0.9937], ["In", 0.7808, 0.9548, 0.9905], ["In", 0.4932, 0.7732, 0.0117], ["In", 0.7895, 0.5122, 0.9943], ["O", 0.5531, 0.2133, 0.7902], ["O", 0.6555, 0.6059, 0.5563], ["O", 0.1068, 0.559, 0.8214], ["O", 0.8443, 0.0449, 0.6553], ["O", 0.8038, 0.2399, 0.6844], ["P", 0.4988, 0.1595, 0.6236], ["O", 0.5208, 0.0949, 0.5861], ["O", 0.2452, 0.2621, 0.6901], ["O", 0.9485, 0.1887, 0.8959], ["O", 0.4074, 0.3013, 0.7488], ["Al", 0.3973, 0.4051, 0.8466], ["O", 0.981, 0.1422, 0.7458], ["O", 0.5882, 0.8061, 0.8305], ["Al", 0.177, 0.4514, 0.5551], ["Al", 0.9379, 0.2351, 0.7079], ["Al", 0.8409, 0.4256, 0.7718], ["Al", 0.1443, 0.8553, 0.8878], ["O", 0.6003, 0.902, 0.5632], ["Al", 0.1562, 0.8795, 0.6492], ["Al", 0.7422, 0.0419, 0.8653], ["O", 0.0031, 0.8196, 0.8868], ["O", 0.6264, 0.6093, 0.4673], ["Al", 0.2334, 0.616, 0.8395], ["Al", 0.054, 0.2463, 0.8645], ["O", 0.7025, 0.9737, 0.8227], ["P", 0.0246, 0.2772, 0.531], ["P", 0.1025, 0.6338, 0.5036], ["O", 0.083, 0.9851, 0.9135], ["P", 0.6151, 0.9021, 0.8031], ["Al", 0.113, 0.5239, 0.6376], ["Al", 0.2307, 0.6854, 0.9277], ["O", 0.4334, 0.262, 0.6125], ["Al", 0.7632, 0.6236, 0.7172], ["O", 0.7624, 0.1825, 0.598], ["O", 0.4569, 0.5172, 0.6869], ["O", 0.1691, 0.2089, 0.9015], ["Al", 0.3355, 0.7436, 0.7661], ["O", 0.3644, 0.8641, 0.5395], ["Al", 0.6731, 0.7249, 0.8601], ["O", 0.9746, 0.967, 0.817], ["O", 0.868, 0.8604, 0.6258], ["O", 0.371, 0.1201, 0.7773], ["O", 0.1044, 0.182, 0.538], ["O", 0.8892, 0.6076, 0.6877], ["P", 0.3527, 0.938, 0.5031], ["O", 0.0816, 0.6623, 0.7394], ["Al", 0.8653, 0.6604, 0.8043], ["Al", 0.3437, 0.9346, 0.9462], ["O", 0.6432, 0.6022, 0.6892], ["O", 0.1085, 0.6455, 0.9564], ["O", 0.8235, 0.4205, 0.4548], ["O", 0.0808, 0.1394, 0.8275], ["Al", 0.7736, 0.7716, 0.6464], ["Al", 0.6831, 0.905, 0.525], ["O", 0.2882, 0.2462, 0.4882], ["O", 0.1693, 0.2806, 0.7639], ["O", 0.7587, 0.7724, 0.6956], ["Al", 0.0181, 0.4685, 0.8479], ["Al", 0.4105, 0.99, 0.7605], ["P", 0.1558, 0.6945, 0.7057], ["O", 0.4053, 0.401, 0.9732], ["O", 0.3138, 0.14, 0.5542], ["P", 0.4014, 0.9805, 0.6675], ["O", 0.7227, 0.403, 0.8794], ["P", 0.5645, 0.0579, 0.9346], ["O", 0.8623, 0.9966, 0.4652], ["O", 0.9443, 0.3342, 0.8435], ["Al", 0.8489, 0.1257, 0.5663], ["O", 0.0358, 0.1614, 0.9612], ["O", 0.1756, 0.794, 0.6108], ["O", 0.142, 0.0227, 0.7782], ["O", 0.1975, 0.7047, 0.8785], ["Al", 0.7704, 0.3821, 0.698], ["O", 0.6738, 0.7643, 0.9083], ["O", 0.4069, 0.4513, 0.4852], ["Al", 0.0941, 0.6728, 0.7895], ["O", 0.7098, 0.7803, 0.502], ["O", 0.6267, 0.3957, 0.6846], ["O", 0.9949, 0.6029, 0.4839], ["Al", 0.75, 0.1601, 0.6462], ["O", 0.1659, 0.9415, 0.8452], ["O", 0.858, 0.2575, 0.958], ["O", 0.3285, 0.5861, 0.94], ["P", 0.6728, 0.7139, 0.9493], ["O", 0.765, 0.1248, 0.7646], ["P", 0.1554, 0.2734, 0.6601], ["O", 0.2781, 0.6934, 0.7182], ["O", 0.9304, 0.0261, 0.5891], ["Al", 0.4176, 0.4734, 0.9287], ["O", 0.9109, 0.2297, 0.5393], ["Al", 0.3814, 0.3375, 0.5122], ["O", 0.1597, 0.4254, 0.9436], ["Al", 0.1471, 0.0994, 0.9332], ["O", 0.5421, 0.4118, 0.8458], ["O", 0.5783, 0.5209, 0.6288], ["Al", 0.1057, 0.1635, 0.7716], ["P", 0.9215, 0.9752, 0.6298], ["O", 0.7312, 0.7885, 0.9778], ["Al", 0.5476, 0.8482, 0.6051], ["O", 0.6286, 0.0102, 0.9685], ["O", 0.7579, 0.4877, 0.7363], ["O", 0.9474, 0.4596, 0.976], ["O", 0.2419, 0.9893, 0.505], ["O", 0.492, 0.2547, 0.5233], ["O", 0.7954, 0.6306, 0.6255], ["O", 0.1657, 0.526, 0.5118], ["Al", 0.781, 0.8277, 0.7413], ["O", 0.8981, 0.5203, 0.806], ["O", 0.6583, 0.9885, 0.4808], ["O", 0.7572, 0.3377, 0.7999], ["O", 0.5521, 0.6986, 0.9616], ["O", 0.4514, 0.7489, 0.5893], ["Al", 0.8021, 0.3164, 0.849], ["O", 0.0791, 0.6943, 0.5417], ["O", 0.284, 0.9448, 0.6614], ["O", 0.5164, 0.9722, 0.7946], ["Al", 0.2698, 0.3362, 0.7346], ["O", 0.2307, 0.709, 0.7996], ["O", 0.8479, 0.9477, 0.8775], ["Al", 0.3742, 0.5649, 0.7255], ["P", 0.8755, 0.5517, 0.6487], ["O", 0.5537, 0.4855, 0.9124], ["P", 0.094, 0.0087, 0.8187], ["P", 0.4294, 0.2299, 0.7842], ["Al", 0.6949, 0.2043, 0.7964], ["Al", 0.2119, 0.3495, 0.9034], ["O", 0.6593, 0.8625, 0.7642], ["O", 0.7524, 0.1779, 0.8455], ["O", 0.8247, 0.44, 0.6537], ["Al", 0.1795, 0.692, 0.5783], ["O", 0.9018, 0.3547, 0.732], ["O", 0.4476, 0.023, 0.5047], ["O", 0.9779, 0.5488, 0.6245], ["O", 0.0322, 0.32, 0.4895], ["Al", 0.9447, 0.9312, 0.9175], ["O", 0.352, 0.3793, 0.8961], ["O", 0.0568, 0.3706, 0.5591], ["O", 0.0462, 0.2231, 0.6737], ["P", 0.5751, 0.5059, 0.6735], ["O", 0.6481, 0.5842, 0.8576], ["O", 0.6478, 0.7596, 0.6222], ["Al", 0.039, 0.513, 0.9397], ["O", 0.3758, 0.8843, 0.9921], ["O", 0.6352, 0.0581, 0.898], ["O", 0.3008, 0.6751, 0.5496], ["O", 0.3421, 0.5322, 0.8427], ["O", 0.9831, 0.7457, 0.8086], ["O", 0.7822, 0.0283, 0.5305], ["O", 0.8818, 0.9205, 0.7445], ["P", 0.6177, 0.4715, 0.8739], ["O", 0.1349, 0.1211, 0.462], ["O", 0.1946, 0.2233, 0.6215], ["O", 0.4353, 0.6456, 0.7603], ["O", 0.1332, 0.3939, 0.6522], ["Al", 0.6226, 0.6654, 0.5142], ["O", 0.4823, 0.7103, 0.5171], ["O", 0.5268, 0.1757, 0.9443], ["Al", 0.9186, 0.8417, 0.8455], ["O", 0.4843, 0.9121, 0.6445], ["O", 0.1484, 0.6137, 0.6727], ["O", 0.3308, 0.8802, 0.7643], ["O", 0.4064, 0.0975, 0.6476], ["O", 0.258, 0.0482, 0.9592], ["O", 0.4374, 0.9966, 0.7088], ["O", 0.8049, 0.7439, 0.8406], ["O", 0.2508, 0.836, 0.9266], ["O", 0.8662, 0.0556, 0.9403], ["O", 0.2706, 0.474, 0.7308], ["O", 0.5996, 0.1651, 0.649], ["O", 0.1722, 0.7086, 0.4782], ["O", 0.9905, 0.5221, 0.8936], ["O", 0.7321, 0.6019, 0.9479], ["O", 0.2927, 0.3645, 0.5564], ["Al", 0.4557, 0.1322, 0.542], ["Al", 0.2134, 0.1356, 0.5101], ["Al", 0.8791, 0.0478, 0.7615], ["O", 0.1313, 0.3717, 0.862], ["O", 0.3772, 0.2845, 0.82], ["P", 0.7687, 0.0549, 0.4853], ["P", 0.4039, 0.7407, 0.5491], ["O", 0.3749, 0.876, 0.4648], ["O", 0.125, 0.8083, 0.692], ["O", 0.9273, 0.8739, 0.9649], ["O", 0.0372, 0.9645, 0.646], ["Al", 0.3009, 0.2481, 0.5885], ["O", 0.749, 0.1737, 0.4783], ["Al", 0.6552, 0.6189, 0.6047], ["O", 0.1772, 0.5501, 0.5932], ["O", 0.4624, 0.9866, 0.9248], ["O", 0.8016, 0.6925, 0.7606], ["P", 0.9222, 0.168, 0.9385]]}, "structure_after_r2scan": {"lattice_angstrom": [[12.219, 0.0, 0.0], [0.0, 12.219, 0.0], [0.0, 0.0, 34.506]], "sites_fractional": [["In", 0.0108, 0.0329, 0.4372], ["In", 0.2289, 0.2357, 0.4353], ["In", 0.9837, 0.444, 0.4575], ["In", 0.2547, 0.7556, 0.4334], ["In", 0.5066, 0.984, 0.4402], ["In", 0.7681, 0.2765, 0.4348], ["In", 0.5044, 0.4938, 0.4478], ["In", 0.7353, 0.7117, 0.4446], ["As", 0.1212, 0.3859, 0.4002], ["As", 0.3801, 0.1188, 0.3992], ["As", 0.1141, 0.8777, 0.3976], ["As", 0.3847, 0.6211, 0.3992], ["As", 0.6128, 0.3752, 0.397], ["As", 0.8787, 0.1382, 0.3917], ["As", 0.6338, 0.8614, 0.3987], ["As", 0.8834, 0.611, 0.4026], ["In", 0.0091, 0.2611, 0.3516], ["In", 0.2488, 0.9969, 0.3541], ["In", 0.9881, 0.7421, 0.3551], ["In", 0.253, 0.5043, 0.3544], ["In", 0.4977, 0.2471, 0.3532], ["In", 0.7509, 0.9995, 0.3539], ["In", 0.5001, 0.7489, 0.353], ["In", 0.7503, 0.5035, 0.3561], ["As", 0.125, 0.125, 0.3098], ["As", 0.375, 0.375, 0.3098], ["As", 0.125, 0.625, 0.3098], ["As", 0.375, 0.875, 0.3098], ["As", 0.625, 0.125, 0.3098], ["As", 0.875, 0.375, 0.3098], ["As", 0.625, 0.625, 0.3098], ["As", 0.875, 0.875, 0.3098], ["In", 0.0, 0.0, 0.2656], ["In", 0.25, 0.25, 0.2656], ["In", 0.0, 0.5, 0.2656], ["In", 0.25, 0.75, 0.2656], ["In", 0.5, 0.0, 0.2656], ["In", 0.75, 0.25, 0.2656], ["In", 0.5, 0.5, 0.2656], ["In", 0.75, 0.75, 0.2656], ["As", 0.125, 0.375, 0.2213], ["As", 0.375, 0.125, 0.2213], ["As", 0.125, 0.875, 0.2213], ["As", 0.375, 0.625, 0.2213], ["As", 0.625, 0.375, 0.2213], ["As", 0.875, 0.125, 0.2213], ["As", 0.625, 0.875, 0.2213], ["As", 0.875, 0.625, 0.2213], ["In", 0.0, 0.25, 0.1771], ["In", 0.25, 0.0, 0.1771], ["In", 0.0, 0.75, 0.1771], ["In", 0.25, 0.5, 0.1771], ["In", 0.5, 0.25, 0.1771], ["In", 0.75, 0.0, 0.1771], ["In", 0.5, 0.75, 0.1771], ["In", 0.75, 0.5, 0.1771], ["As", 0.125, 0.125, 0.1328], ["As", 0.375, 0.375, 0.1328], ["As", 0.125, 0.625, 0.1328], ["As", 0.375, 0.875, 0.1328], ["As", 0.625, 0.125, 0.1328], ["As", 0.875, 0.375, 0.1328], ["As", 0.625, 0.625, 0.1328], ["As", 0.875, 0.875, 0.1328], ["In", 0.9926, 0.0056, 0.0879], ["In", 0.2497, 0.2515, 0.0899], ["In", 0.0026, 0.5004, 0.0884], ["In", 0.2519, 0.7432, 0.089], ["In", 0.5061, 0.9995, 0.0902], ["In", 0.7507, 0.2447, 0.0862], ["In", 0.5045, 0.4953, 0.0853], ["In", 0.7529, 0.7473, 0.09], ["As", 0.1278, 0.373, 0.0441], ["As", 0.3896, 0.1387, 0.0476], ["As", 0.1145, 0.8632, 0.047], ["As", 0.3622, 0.6094, 0.0438], ["As", 0.6374, 0.3731, 0.036], ["As", 0.8634, 0.113, 0.0407], ["As", 0.634, 0.8764, 0.0489], ["As", 0.8807, 0.6282, 0.0443], ["In", 0.9675, 0.2814, 0.0047], ["In", 0.2654, 0.9883, 0.0209], ["In", 0.0078, 0.7363, 0.9952], ["In", 0.2542, 0.4725, 0.9924], ["In", 0.4957, 0.254, 0.9932], ["In", 0.7692, 0.9365, 0.9901], ["In", 0.4876, 0.7595, 0.0133], ["In", 0.7823, 0.4968, 0.9948], ["O", 0.5434, 0.1869, 0.791], ["O", 0.6464, 0.5943, 0.5587], ["O", 0.0946, 0.5349, 0.8237], ["O", 0.8308, 0.0206, 0.6596], ["O", 0.7903, 0.2159, 0.6883], ["P", 0.4854, 0.1394, 0.6284], ["O", 0.5069, 0.0753, 0.5909], ["O", 0.2317, 0.2392, 0.692], ["O", 0.9392, 0.1616, 0.8968], ["O", 0.397, 0.2724, 0.7494], ["Al", 0.3856, 0.3799, 0.8478], ["O", 0.9702, 0.1146, 0.7481], ["O", 0.5725, 0.7742, 0.8303], ["Al", 0.1733, 0.4364, 0.5576], ["Al", 0.9252, 0.2088, 0.7111], ["Al", 0.8299, 0.3995, 0.7739], ["Al", 0.1323, 0.8306, 0.8894], ["O", 0.5995, 0.8907, 0.5667], ["Al", 0.1452, 0.8595, 0.6538], ["Al", 0.7307, 0.0156, 0.867], ["O", 0.9912, 0.7951, 0.8888], ["O", 0.6222, 0.6013, 0.4694], ["Al", 0.2214, 0.5914, 0.8413], ["Al", 0.0432, 0.2217, 0.8656], ["O", 0.6909, 0.9393, 0.8265], ["P", 0.017, 0.2615, 0.5346], ["P", 0.1089, 0.622, 0.5051], ["O", 0.0731, 0.9608, 0.9153], ["P", 0.6024, 0.8738, 0.805], ["Al", 0.0992, 0.5027, 0.6395], ["Al", 0.2223, 0.6639, 0.9287], ["O", 0.4217, 0.2431, 0.6178], ["Al", 0.7507, 0.598, 0.72], ["O", 0.7503, 0.1602, 0.6025], ["O", 0.4434, 0.4928, 0.6889], ["O", 0.1575, 0.1852, 0.9026], ["Al", 0.3241, 0.7167, 0.7685], ["O", 0.3503, 0.8466, 0.5402], ["Al", 0.658, 0.6965, 0.8606], ["O", 0.959, 0.9462, 0.8167], ["O", 0.8617, 0.8373, 0.6301], ["O", 0.3607, 0.0935, 0.78], ["O", 0.0972, 0.1656, 0.5393], ["O", 0.8774, 0.5802, 0.6907], ["P", 0.3479, 0.9255, 0.5048], ["O", 0.069, 0.6365, 0.7419], ["Al", 0.8519, 0.6346, 0.8069], ["Al", 0.3326, 0.9137, 0.9474], ["O", 0.6283, 0.5789, 0.6933], ["O", 0.1016, 0.6233, 0.9578], ["O", 0.8237, 0.4167, 0.4557], ["O", 0.0701, 0.1136, 0.8288], ["Al", 0.7649, 0.7494, 0.6495], ["Al", 0.6796, 0.8966, 0.5278], ["O", 0.2853, 0.2375, 0.4912], ["O", 0.1617, 0.253, 0.7662], ["O", 0.7482, 0.7458, 0.6984], ["Al", 0.0053, 0.4437, 0.8495], ["Al", 0.4007, 0.9638, 0.7635], ["P", 0.1429, 0.6707, 0.7084], ["O", 0.3959, 0.3823, 0.9742], ["O", 0.3065, 0.1271, 0.5568], ["P", 0.3919, 0.9586, 0.6711], ["O", 0.7104, 0.3741, 0.8809], ["P", 0.5518, 0.0386, 0.9357], ["O", 0.862, 0.9904, 0.4684], ["O", 0.9322, 0.3087, 0.8455], ["Al", 0.8418, 0.109, 0.5715], ["O", 0.0249, 0.1391, 0.9626], ["O", 0.1637, 0.7763, 0.6147], ["O", 0.1312, 0.9959, 0.7794], ["O", 0.1859, 0.682, 0.8799], ["Al", 0.7571, 0.3578, 0.7002], ["O", 0.6467, 0.7374, 0.9083], ["O", 0.4075, 0.4391, 0.4892], ["Al", 0.0808, 0.6484, 0.7919], ["O", 0.7027, 0.7716, 0.5045], ["O", 0.6138, 0.3734, 0.6859], ["O", 0.0054, 0.5987, 0.4817], ["Al", 0.7364, 0.136, 0.6503], ["O", 0.1489, 0.9143, 0.8462], ["O", 0.8485, 0.2375, 0.9579], ["O", 0.3194, 0.5641, 0.9405], ["P", 0.6592, 0.6917, 0.9497], ["O", 0.7587, 0.0915, 0.769], ["P", 0.1412, 0.2531, 0.6623], ["O", 0.2655, 0.667, 0.7205], ["O", 0.9201, 0.006, 0.5939], ["Al", 0.407, 0.4506, 0.929], ["O", 0.9058, 0.2157, 0.5467], ["Al", 0.3806, 0.3247, 0.5161], ["O", 0.1493, 0.4026, 0.9443], ["Al", 0.1354, 0.0766, 0.9346], ["O", 0.5302, 0.3857, 0.8469], ["O", 0.5664, 0.5039, 0.6313], ["Al", 0.096, 0.1369, 0.7724], ["P", 0.9113, 0.9536, 0.6343], ["O", 0.718, 0.7735, 0.9753], ["Al", 0.5432, 0.8351, 0.6077], ["O", 0.6131, 0.9956, 0.9711], ["O", 0.7461, 0.4613, 0.7386], ["O", 0.9393, 0.4414, 0.9776], ["O", 0.2386, 0.9802, 0.5056], ["O", 0.4874, 0.2384, 0.5276], ["O", 0.7828, 0.608, 0.629], ["O", 0.1624, 0.5091, 0.514], ["Al", 0.769, 0.802, 0.7438], ["O", 0.8858, 0.4947, 0.8084], ["O", 0.6574, 0.9819, 0.4834], ["O", 0.7463, 0.3099, 0.8014], ["O", 0.5435, 0.6701, 0.966], ["O", 0.4458, 0.74, 0.5909], ["Al", 0.7903, 0.2887, 0.8504], ["O", 0.0794, 0.6801, 0.5431], ["O", 0.2748, 0.9212, 0.6659], ["O", 0.5055, 0.9474, 0.7981], ["Al", 0.2594, 0.3103, 0.7366], ["O", 0.2177, 0.6843, 0.8015], ["O", 0.8382, 0.9236, 0.8795], ["Al", 0.3616, 0.5389, 0.7279], ["P", 0.8624, 0.5271, 0.6514], ["O", 0.5437, 0.4616, 0.9132], ["P", 0.0806, 0.9841, 0.8195], ["P", 0.4196, 0.2035, 0.7854], ["Al", 0.6851, 0.176, 0.7977], ["Al", 0.2007, 0.3254, 0.9043], ["O", 0.646, 0.8386, 0.7656], ["O", 0.7403, 0.1508, 0.8473], ["O", 0.8114, 0.4154, 0.6558], ["Al", 0.1727, 0.6753, 0.5822], ["O", 0.8933, 0.3295, 0.735], ["O", 0.4446, 0.0073, 0.5091], ["O", 0.9639, 0.525, 0.6266], ["O", 0.0155, 0.3043, 0.4931], ["Al", 0.9349, 0.9083, 0.9192], ["O", 0.3412, 0.3537, 0.8974], ["O", 0.0548, 0.3545, 0.562], ["O", 0.0328, 0.2011, 0.6759], ["P", 0.5622, 0.4843, 0.6758], ["O", 0.6406, 0.5551, 0.8577], ["O", 0.639, 0.7421, 0.6253], ["Al", 0.0303, 0.4917, 0.9406], ["O", 0.3679, 0.8689, 0.9938], ["O", 0.6259, 0.0341, 0.9002], ["O", 0.2965, 0.6559, 0.5548], ["O", 0.33, 0.5077, 0.8455], ["O", 0.9696, 0.721, 0.8111], ["O", 0.7799, 0.0176, 0.5335], ["O", 0.8723, 0.891, 0.7471], ["P", 0.6071, 0.4444, 0.8747], ["O", 0.1347, 0.1154, 0.4631], ["O", 0.1818, 0.2068, 0.6233], ["O", 0.422, 0.6171, 0.7633], ["O", 0.1185, 0.3742, 0.6557], ["Al", 0.616, 0.6559, 0.5166], ["O", 0.4738, 0.6965, 0.5192], ["O", 0.5139, 0.1573, 0.9438], ["Al", 0.9048, 0.816, 0.8479], ["O", 0.4761, 0.8941, 0.6476], ["O", 0.1327, 0.5933, 0.6746], ["O", 0.3226, 0.853, 0.7669], ["O", 0.3926, 0.0769, 0.652], ["O", 0.2478, 0.0281, 0.9602], ["O", 0.4299, 0.9731, 0.7123], ["O", 0.7919, 0.7182, 0.8434], ["O", 0.2408, 0.8137, 0.9281], ["O", 0.8549, 0.0339, 0.9421], ["O", 0.2592, 0.448, 0.7341], ["O", 0.5864, 0.1427, 0.6538], ["O", 0.1891, 0.6944, 0.4829], ["O", 0.9787, 0.4988, 0.895], ["O", 0.7252, 0.5839, 0.9479], ["O", 0.2892, 0.3504, 0.5601], ["Al", 0.449, 0.1166, 0.5461], ["Al", 0.2096, 0.1257, 0.5119], ["Al", 0.8746, 0.0158, 0.7667], ["O", 0.1197, 0.3474, 0.8631], ["O", 0.3681, 0.2602, 0.8209], ["P", 0.7681, 0.0476, 0.4886], ["P", 0.3959, 0.7265, 0.5513], ["O", 0.3726, 0.8672, 0.4661], ["O", 0.1137, 0.7861, 0.6961], ["O", 0.9185, 0.8536, 0.9667], ["O", 0.0266, 0.9455, 0.6512], ["Al", 0.2919, 0.2328, 0.5917], ["O", 0.75, 0.1669, 0.4821], ["Al", 0.6436, 0.602, 0.6071], ["O", 0.1666, 0.5329, 0.5961], ["O", 0.4509, 0.9664, 0.9259], ["O", 0.7869, 0.6665, 0.7636], ["P", 0.9119, 0.1458, 0.9396]]}, "definitions": "The barrier for holes is the channel's valence edge less the insulator's, and that for electrons is the insulator's conduction edge less the channel's. By our own rule, the glass's valence edge passes over one filled level for every 20 anions, which in oxides usually puts it 0.2 to 0.7 eV under the highest, and with nitrogen can put it further. Its conduction edge passes over up to as many empty levels that are spread over fewer than ten atoms.", "run_times": ["r²SCAN and HSE06 on the channel's crystal in our DFT code (8 atoms): 52 s on 16 vCPUs (AMD EPYC).", "melt, quench and vibrations of the glass with PET-MAD, 6 runs (112 atoms): 2,508 to 2,716 s each on 4 vCPUs (AMD EPYC).", "r²SCAN relaxation of the glass in our DFT code, 6 runs (112 atoms): 93 to 296 s each on 16 vCPUs (AMD EPYC, Intel Xeon).", "levels of the glass in our DFT code, once with HSE06 and twice with dielectric-dependent PBE0, 6 runs (112 atoms): 156 to 320 s each on 16 vCPUs (AMD EPYC).", "melt and quench of the insulator on the channel with PET-MAD, 10 runs (279 atoms): 1,210 to 2,333 s each on 16 vCPUs (AMD EPYC).", "r²SCAN relaxation of the stack in our DFT code, 10 runs (279 atoms): 258 to 650 s each on 16 vCPUs (AMD EPYC, Intel Xeon)."]}